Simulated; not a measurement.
{"formula": "PbCuF6", "space_group": "P-1", "property": "band gap and magnetic moments under pressure", "method": {"name": "r²SCAN, from cells of slightly less and more volume with the shape and atoms relaxed, at 0 K", "program": "dft", "known_error": "In our tests of r²SCAN on nine mostly stiff crystals without moments, the gap's dE/d ln V was on average 1.0 eV from the measured one and its dE/dP 7 meV per GPa, though a soft crystal's error per GPa can be many times that, and those tests say nothing of a magnet's slopes."}, "notes": ["The slopes leave out spin–orbit coupling, which can change them.", "The remaining notes are on the crystal's structure and ground state.", "r²SCAN can choose the wrong magnetic order, or give one to a crystal that really has none."], "caution": "Some of these results are doubtful; see the notes after them.", "values": {"gap_slope_with_pressure_meV_per_GPa": 44.3, "gap_slope_with_log_volume_eV": -0.94, "least_direct_gap_slope_with_log_volume_eV": -0.78, "log_moment_slope_with_log_volume": 0.02, "hydrostatic_bulk_modulus_GPa": 21.3}, "structure": {"cell": {"a": 5.091, "b": 5.122, "c": 5.525, "alpha": 63.42, "beta": 89.66, "gamma": 62.35}, "sites": [["Pb", "1a", 0, 0, 0], ["Cu", "1f", 0.5, 0, 0.5], ["F", "2i", 0.1018, 0.5106, 0.2438], ["F", "2i", 0.2616, 0.8552, 0.7353], ["F", "2i", 0.3988, 0.8702, 0.2558]], "relaxed_in": "r²SCAN", "starting_structure": "a calculated one from the Materials Project"}, "ground_state": {"method": "r²SCAN", "program": "dft", "energy_above_hull_meV_per_atom": 0, "band_gap_eV": 0.64, "band_gap_with_spin_orbit_eV": 0.64, "magnetic_order": "ferromagnetic"}, "notes_on_the_results": {"notes": ["With 2% less and more volume (steps of 0.02 in ln V), and the shape and atoms relaxed, in the same magnetic order, the pressure changes by +0.46 and −0.40 GPa, which is a bulk modulus of 21.3 GPa. Each 1% of volume changes a by 0.47%, b by 0.61% and c by 0.10%, and the angles too.", "The r²SCAN gap changes by +20 meV when squeezed and by −18 meV when stretched, so dE/d ln V is −0.94 eV and dE/dP is 44.3 meV per GPa.", "The least direct gap changes by +17 meV when squeezed and by −15 meV when stretched, so its dE/d ln V is −0.78 eV and its dE/dP is 36.6 meV per GPa.", "The integral of the spin density's size, which is 0.14 μB per atom, changes by −0.04% when squeezed and by +0.03% when stretched, so d ln m/d ln V is 0.02. The net moment doesn't change.", "A slope of under 1 eV in the volume is within the method's error, so even its sign is unsure.", "The remaining notes are on the crystal's structure and ground state.", "Without a U, the gap in r²SCAN of a compound with moments on an open d shell can be several times too narrow."]}, "run_times": {"this_property": ["r²SCAN relaxation in a fixed cell, 9 runs (8 atoms, 392 k-points, spin-polarised): from 18 s (2 steps) to 59 s (4 steps) on 16 vCPUs (Intel Xeon), summing to 5.5 min.", "r²SCAN single point with band energies, 3 runs (8 atoms, 392 k-points, bands at 127 k-points, spin-polarised): 17 to 21 s each on 16 vCPUs (Intel Xeon), summing to 58 s.", "Together these used 1.7 vCPU-hours."]}}